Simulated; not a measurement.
{"formula": "SrCuV2O7", "space_group": "Pnma", "property": "relaxed structure and formation energy", "method": {"name": "r²SCAN", "program": "dft", "known_error": "On oxides and halides in our tests, it missed measured formation enthalpies by 0.07 eV per atom and volumes by 1% on average. Its competing phases and elements may have used one too. Put on one zero, their energies agreed within 0.13 meV per atom in nine of ten, but about one magnetic run in fifty ended in another state."}, "notes": ["A learned potential took the relaxation's first steps, and DFT finished it. No distortion of lower symmetry was looked for, except any that an order of spins or orbitals brings, so the crystal may be unstable against one.", "The hull is built from a list of measured and predicted phases of these elements, in the same method. Most of those were relaxed by a learned potential and then loosely by DFT, which in a few left the potential's cell as it was.", "In our tests the cohesive energies of 22 transition metals missed by 0.4 eV per atom on average, and a compound carries its elements' errors in proportion.", "A label such as V1 counts that element's sites, in the structure's order.", "The formation energy is relative to fcc Sr (ferromagnetic in r²SCAN, unlike the real metal; the moments lower that metal by about 8 meV per Sr atom), fcc Cu, bcc V and O₂ molecules.", "Our list of phases has no other structure of this formula, so none was compared.", "r²SCAN can choose the wrong magnetic order, or give one to a crystal that really has none."], "caution": "Some of these results are doubtful; see the notes after them.", "values": {"formation_energy_eV_per_atom": -2.453, "energy_above_hull_meV_per_atom": 7, "cohesive_energy_eV_per_atom": 5.63, "band_gap_eV": 1.41, "gap_is_direct": false, "least_direct_gap_eV": 1.49, "density_g_per_cm3": 4.16, "volume_Å3_per_atom": 13.26, "magnetic_order": "ferromagnetic", "kind_of_order_is_decided_in_this_method": false, "net_moment_μB_per_formula_unit": 1.0, "dimensions_of_bonding": 3, "is_polar": false, "nearest_neighbours_Å": {"V–O": 1.61, "Cu–O": 1.93, "Sr–O": 2.53}, "neighbours": {"Sr": "11 O at 2.53 to 2.97 Å", "Cu": "5 O (2 at 1.93, 2 at 1.94 and 1 at 2.07 Å) [CuO₅ square pyramid]", "V1 and V2": "4 O at 1.61 to 1.81 Å [VO₄ tetrahedron, uneven bonds, angles 103 to 117°]", "O1": "1 V at 1.65 Å and 1 Sr at 2.53 Å", "O2": "2 V at 1.80 and 1.81 Å (152° apart) and 2 Sr at 2.91 Å", "O3": "1 V at 1.61 Å and 1 Cu at 2.07 Å (V–O–Cu 154°)", "O4 and O5": "1 V at 1.70 to 1.72 Å, 1 Cu at 1.93 to 1.94 Å (V–O–Cu 131 to 146°) and 2 Sr at 2.68 to 2.97 Å"}, "shortest_distances_of_other_pairs_Å": {"Cu–V": 3.34, "Sr–V": 3.34, "V–V": 3.5, "Sr–Cu": 3.6}, "lowest_mixture_of_other_formulas": [{"formula": "Cu2V2O7", "space_group": "C2/c", "share_of_atoms": 0.5, "formation_energy_eV_per_atom": -1.888, "structure_is_from": "the Materials Project"}, {"formula": "Sr2V2O7", "space_group": "P-1", "share_of_atoms": 0.5, "formation_energy_eV_per_atom": -3.033, "structure_is_from": "the Materials Project"}], "energy_above_that_mixture_meV_per_atom": 7}, "measured": ["Measured at an unlisted temperature: a = 14.470 Å, b = 5.470 Å and c = 7.420 Å (Vogt and Müller-Buschbaum, Zeitschrift für anorganische und allgemeine Chemie, 1991; COD 2002472). The relaxed volume is 0.7% smaller. In the measured cell, the relaxed fractional coordinates put every atom within 0.05 Å of its measured place.", "Measured: volume 13.35 Å³/atom (diffraction)."], "structure": {"cell": {"a": 14.441, "b": 5.453, "c": 7.409}, "sites": [["Sr", "4c", 0.2, 0.25, 0.1184], ["Cu", "4c", 0.1368, 0.25, 0.6116], ["V", "4c", 0.3887, 0.25, 0.8571], ["V", "4c", 0.4111, 0.25, 0.3865], ["O", "4c", 0.0247, 0.25, 0.1342], ["O", "4c", 0.3696, 0.25, 0.6175], ["O", "4c", 0.4945, 0.25, 0.9265], ["O", "8d", 0.1417, 0.0008, 0.7959], ["O", "8d", 0.1713, 0.4982, 0.4357]], "relaxed_in": "r²SCAN", "before_relaxation": {"source": "a measured one from the Crystallography Open Database", "space_group": "Pnma", "cell": {"a": 14.47, "b": 5.47, "c": 7.42}, "sites": [["Sr", "4c", 0.1994, 0.25, 0.1159], ["Cu", "4c", 0.1374, 0.25, 0.6101], ["V", "4c", 0.3871, 0.25, 0.8551], ["V", "4c", 0.4106, 0.25, 0.3844], ["O", "4c", 0.022, 0.25, 0.137], ["O", "4c", 0.367, 0.25, 0.614], ["O", "4c", 0.493, 0.25, 0.929], ["O", "8d", 0.139, 0.001, 0.796], ["O", "8d", 0.171, 0.501, 0.432]]}}, "notes_on_the_results": {"notes": ["The lowest orders that were compared lie within 1 meV per magnetic atom of each other, so in this method the crystal would order only below about 10 K, if at all, unless other pairs of spins couple more strongly.", "Through its 11 O, Sr shares edges with 4 Sr, 4 Cu and 6 V, and corners with 2 Sr and 1 V. Through its 5 O, Cu shares edges with 4 Sr, and corners with 5 V. Through its 4 O, V1 shares edges with 3 Sr, and corners with 3 Cu and 1 V (V–O–V 152°). Through its 4 O, V2 shares edges with 3 Sr, and corners with 1 Sr, 2 Cu and 1 V (V–O–V 152°).", "The relaxed crystal is itself among the listed phases, one from the Materials Project, and the Materials Project or the COD lists a sample in its space group.", "The magnetic order is undecided, since the lowest states are too close to rank with confidence.", "The band gap is indirect, from a point near k = (0, 0.44, 0) to Γ. Both edges of the gap belong to the minority spin. The least direct gap within one spin lies at a point near k = (0.17, 0, 0.22). Here k is in the reciprocal axes of the conventional cell.", "Without a U, the gap in r²SCAN of a compound with moments on an open d shell can be several times too narrow."]}, "run_times": {"relaxation_and_ground_state": ["The learned potential PET-OMat, first guess at the structure, which DFT may not use (44 atoms): 14 s on 4 vCPUs (AMD EPYC).", "r²SCAN single point, 15 runs (spin-polarised): from 17 s (44 atoms, 24 k-points, light settings) to 73 s (44 atoms, 64 k-points) on 16 vCPUs (AMD EPYC), summing to 9.6 min.", "r²SCAN single point (44 atoms, 24 k-points, light settings): 26 s on 4 vCPUs (AMD EPYC).", "r²SCAN relaxation (44 atoms, 24 k-points, spin-polarised, 6 steps): 41 s on 16 vCPUs (AMD EPYC).", "r²SCAN single point with band energies, 3 runs (44 atoms, 64 k-points, spin-polarised): from 46 s (bands at 7 k-points) to 77 s (bands at 42 k-points) on 16 vCPUs (AMD EPYC), summing to 3.1 min.", "Together these used 3.6 vCPU-hours."]}}